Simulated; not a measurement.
{"formula": "Cu7Ag", "space_group": "Pmmm", "property": "relaxed structure and formation energy", "method": {"name": "r²SCAN", "program": "dft", "known_error": "On alloys and other crystals with few anions or none in our tests, it missed measured formation enthalpies by 0.05 eV per atom and volumes by 1.5% on average. Its competing phases and elements may have used one too. Put on one zero, their energies agreed within 0.13 meV per atom in nine of ten, but about one magnetic run in fifty ended in another state."}, "notes": ["A learned potential took the relaxation's first steps, and DFT finished it. No distortion of lower symmetry was looked for, except any that an order of spins or orbitals brings, so the crystal may be unstable against one.", "The hull is built from a list of measured and predicted phases of these elements, in the same method. Most of those were relaxed by a learned potential and then loosely by DFT, which in a few left the potential's cell as it was.", "In our tests the cohesive energies of 22 transition metals missed by 0.4 eV per atom on average, and a compound carries its elements' errors in proportion.", "The states at the Fermi level are averaged over about 0.1 eV.", "A label such as Cu1 counts that element's sites, in the structure's order.", "The formation energy is relative to fcc Cu and fcc Ag.", "Our list of phases has no other structure of this formula, so none was compared."], "structure": {"cell": {"a": 2.634, "b": 3.479, "c": 10.666}, "sites": [["Cu", "1a", 0, 0, 0], ["Cu", "2q", 0, 0, 0.238], ["Cu", "2t", 0.5, 0.5, 0.1186], ["Cu", "2t", 0.5, 0.5, 0.3541], ["Ag", "1c", 0, 0, 0.5]], "relaxed_in": "r²SCAN", "before_relaxation": {"source": "a calculated one from the Open Quantum Materials Database", "space_group": "Pmmm", "cell": {"a": 2.652, "b": 3.535, "c": 10.714}, "sites": [["Cu", "1a", 0, 0, 0], ["Cu", "2q", 0, 0, 0.2383], ["Cu", "2t", 0.5, 0.5, 0.1184], ["Cu", "2t", 0.5, 0.5, 0.3547], ["Ag", "1c", 0, 0, 0.5]]}}, "values": {"formation_energy_eV_per_atom": 0.05, "energy_above_hull_meV_per_atom": 50, "cohesive_energy_eV_per_atom": 3.72, "band_gap_eV": 0.0, "states_at_fermi_level_per_eV_per_atom": 0.27, "unenhanced_sommerfeld_coefficient_mJ_per_K2_per_mol_of_atoms": 0.64, "density_g_per_cm3": 9.39, "volume_Å3_per_atom": 12.22, "magnetic_order": "none", "dimensions_of_bonding": 3, "is_polar": false, "nearest_neighbours_Å": {"Cu–Cu": 2.51, "Ag–Ag": 2.63}, "neighbours": {"Cu1": "12 Cu (8 at 2.52, 2 at 2.54 and 2 at 2.63 Å) [cuboctahedron]", "Cu2": "11 Cu at 2.51 to 2.63 Å and 1 Ag at 2.79 Å [cuboctahedron]", "Cu3": "12 Cu at 2.51 to 2.63 Å [cuboctahedron]", "Cu4": "8 Cu (5 at 2.51, 2 at 2.63 and 1 at 3.11 Å) and 4 Ag at 2.68 Å", "Ag": "2 Ag at 2.63 Å and 10 Cu (8 at 2.68 and 2 at 2.79 Å) [cuboctahedron]"}, "lowest_mixture_of_other_formulas": [{"formula": "Cu", "share_of_atoms": 0.875}, {"formula": "Ag", "share_of_atoms": 0.125}], "energy_above_that_mixture_meV_per_atom": 50}, "notes_on_the_results": {"notes": ["The relaxed crystal is itself among the listed phases, one from OQMD.", "No lower state came from starting with parallel spins."]}, "run_times": {"relaxation_and_ground_state": ["The learned potential PET-MAD, first guess at the structure, which DFT may not use (8 atoms): 12 s on 4 vCPUs (AMD EPYC).", "r²SCAN single point, 5 runs (8 atoms): from 11 s (378 k-points, light settings) to 39 s (100 k-points, spin-polarised) on 4 vCPUs, summing to 1.7 min.", "r²SCAN relaxation, 2 runs (8 atoms, 6 steps): 19 s (378 k-points) and 35 s (896 k-points) on 4 vCPUs.", "r²SCAN single point with band energies (8 atoms, 468 k-points, bands at 408 k-points): 32 s on 4 vCPUs (Intel Xeon 6975P-C).", "Together these used 13 vCPU-minutes."]}}